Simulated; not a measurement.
{"formula": "Sc3SbSe2", "space_group": "C2/c", "property": "surface energy and work function", "of": {"face": "(1 3 -3)", "termination": "Sc3SbSe2, with Sc3SbSe2 at 1.98 Å beneath it as cut"}, "method": {"name": "r²SCAN on a slab", "program": "dft", "known_error": "In our r²SCAN tests, work functions were 0.2 eV too low on average and up to 0.7 (37 faces of 16 crystals), and five elements' mean surface energies within 21% of measurement; compounds' are untested."}, "notes": ["The surface stress is rough: in our test on one face of a metal, it went from 0.8 to 1.9 N/m with the mesh and the thickness.", "The cut breaks 12.0 Sc–Se (2.73 to 2.80 Å) and 6.0 Sc–Sb (2.84 to 2.88 Å) bonds per nm², for the two new faces together.", "The slab is bare and stoichiometric. A learned potential (PET-OMat) chose its cut and starting positions, from which r²SCAN relaxed it. A reconstruction may have been missed, and no other thickness was tried.", "The values leave out spin–orbit coupling."], "values": {"surface_energy_J_per_m2": 0.92, "work_function_eV": 3.44, "tensile_surface_stress_averaged_over_directions_N_per_m": 1.4, "outer_atoms_move_out_from_slab_middle_A": {"Sc": -0.28, "Se": 0.03, "Sb": 0.36}}, "structure": {"cell": {"a": 6.871, "b": 11.901, "c": 6.866, "beta": 109.44}, "sites": [["Sc", "4c", 0.25, 0.25, 0], ["Sc", "8f", 0.2337, 0.0888, 0.4966], ["Sb", "4e", 0, 0.5791, 0.25], ["Se", "4e", 0, 0.2537, 0.25], ["Se", "4e", 0, 0.9161, 0.25]], "relaxed_in": "r²SCAN", "starting_structure": "a calculated one from the Alexandria database", "slab": {"atoms": 72, "thickness_A": 11.9, "surface_cell": {"a": 11.9, "b": 11.9, "gamma": 70.5}}}, "ground_state": {"method": "r²SCAN", "program": "dft", "energy_above_hull_meV_per_atom": 42, "magnetic_order": "none"}, "run_times": {"this_property": ["The learned potential PET-OMat, first guess at the structure, which DFT may not use (12 atoms): 8 s on 4 vCPUs (AMD EPYC).", "The learned potential PET-OMat, screening and relaxations of candidate slabs, 3 runs (at most 112 atoms): from 38 s (1 face) to 4.5 min (17 faces) on 16 vCPUs (AMD EPYC), summing to 5.9 min.", "r²SCAN relaxation in a fixed cell, 2 runs (cell with vacuum): 2.0 min (48 atoms, 20 k-points, 6 steps) and 2.8 min (72 atoms, 16 k-points, 4 steps) on 16 vCPUs (AMD EPYC).", "r²SCAN relaxation in a fixed cell (48 atoms, 20 k-points, cell with vacuum, 4 steps): 5 s on one H100 GPU.", "r²SCAN single point, 3 runs: from 63 s (48 atoms, 35 k-points, cell with vacuum) to 2.3 min (72 atoms, 25 k-points, cell with vacuum) on 16 vCPUs (AMD EPYC), summing to 4.6 min.", "r²SCAN single point, 3 runs: from 4 s to 5 s (both of those: 12 atoms, 840 k-points) on one H100 GPU, summing to 13 s.", "Together these used 4.1 vCPU-hours and 18 s of an H100.", "These runs were for 3 cuts of its faces together."]}}